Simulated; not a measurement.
{"formula": "RbCaSbBr6", "space_group": "P312", "property": "refractive index and optical absorption", "method": {"name": "r²SCAN+rVV10 by independent particles, moved to HSE06's gap, without excitons, local fields, phonons or spin–orbit coupling", "program": "dft", "known_error": "In our tests on 54 crystals with direct gaps over 1.2 eV, it missed the refractive index measured below the gap by 3% on average, while Abbe numbers were about a quarter too high, and absorption near the edge was often only half the measured."}, "notes": ["If p, d or f levels of Sb form a band edge, spin–orbit coupling mixes them, which can shrink the spread between polarisations.", "The onsets share the error of HSE06's gap. In our tests on 31 oxides and halides of Zn, Cd, Ga, In, Ge, Sn or Sb, HSE06's gap was nearly always narrower than the measured one, by 0.55 eV on average.", "Coordinates of k are in the reciprocal axes of the conventional cell.", "The remaining notes are on the crystal's structure and ground state.", "The gap of a halide in r²SCAN+rVV10 is typically 25 to 35% too narrow, by our tests.", "With spin–orbit coupling a gap in r²SCAN+rVV10 is usually too narrow, so it needn't be nearer the real one than the gap without."], "caution": "Some of these results are doubtful; see the notes after them.", "structure": {"cell": {"a": 7.388, "c": 7.132}, "sites": [["Rb", "1a", 0, 0, 0], ["Ca", "1d", "1/3", "2/3", 0.5], ["Sb", "1f", "2/3", "1/3", 0.5], ["Br", "6l", 0.3784, 0.007, 0.731]], "relaxed_in": "r²SCAN+rVV10", "starting_structure": "a calculated one from the Alexandria database"}, "values": {"refractive_index_at_long_wavelengths": 1.94, "electronic_permittivity": 3.78, "refractive_index_at_589_nm": 2.04, "refractive_index_at_589_nm_by_polarisation": {"across c": 2.05, "along c": 2.02}, "birefringence_at_long_wavelengths": 0.017, "birefringence_at_589_nm": 0.025, "abbe_number": 13, "onset_of_direct_absorption_at_1_per_μm_eV": 3.73, "onset_above_band_gap_eV": 0.0, "onset_of_direct_absorption_at_10_per_μm_eV": 3.88, "direct_absorption_at_589_nm_per_μm": 0, "efficiency_of_an_ideal_solar_cell_0.5_μm_thick_by_direct_absorption_percent": 0.4}, "ground_state": {"method": "r²SCAN+rVV10", "program": "dft", "energy_above_hull_meV_per_atom": 32, "magnetic_order": "none"}, "notes_on_the_results": {"notes": ["Every transition is moved up by 0.49 eV, which makes the least direct gap 3.73 eV, as in HSE06. That is also its band gap.", "The transition across r²SCAN+rVV10's least direct gap, at a point near k = (0.33, 0.33, 0.24), is allowed: its Kane energy 2|p|²/m is 1.44 eV, as a mean over polarisations (2.2 across c and 0.00 along c).", "Some polarisation reaches 1 per μm at 3.73 eV, and at 3.86 eV all of them do, a spread of 0.12 eV. By axis, it is first reached at 3.73 eV across c and 3.86 eV along c.", "Up to 11 eV, the mean ε₂, smoothed by 0.1 eV, has 5 peaks, of which the lowest in energy and the most prominent are 8.0 at 4.2 eV, 6.3 at 5.7 eV, 3.0 at 7.5 eV and 3.4 at 9.5 eV.", "Spin–orbit coupling, which is left out, narrows the least direct gap by 0.29 eV, and may move the onsets by as much."]}, "run_times": {"this_property": ["HSE06 single point with band energies (9 atoms, 3×3×3 k-mesh, bands at 5 k-points): 21 s on 16 vCPUs (AMD EPYC).", "r²SCAN+rVV10 single point with independent-particle optics (9 atoms, 4×4×4 k-mesh, 101 bands, k·p interpolation between the k-points): 51 s on 4 vCPUs (Intel Xeon).", "r²SCAN+rVV10 single point with independent-particle optics (9 atoms, 4×4×4 k-mesh, 1 k-point for the optics, 28 empty bands): 39 s on 4 vCPUs (Intel Xeon).", "Together these used 12 vCPU-minutes."]}}